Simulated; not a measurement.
{"formula": "ScOs2", "space_group": "P6_3/mmc", "property": "the formation energy and the cohesive energy", "method": {"name": "the RPA on formation and cohesion, starting from the crystal as relaxed in r²SCAN", "program": "VASP 6.6.1", "as_run": ["VASP calculated the energy by the RPA, with exact exchange, on r²SCAN's orbitals, for the structure that r²SCAN relaxed, and moved no atom."], "by_quantity": ["formation energy, cohesive energy: RPA"], "in_general": "Exact exchange plus correlation in the random-phase approximation (RPA), on r²SCAN's orbitals, for the relaxed crystal, its elements and most free atoms, without vibrations. It takes metals and magnets. In our tests it missed 41 measured formation enthalpies by 0.05 eV per atom on average, and r²SCAN by 0.07. Twelve light insulators' cohesive energies were 0.1 to 0.4 eV per atom below the measurements in Goldzak et al. (2022). VASP gives the exchange and correlation energies. In a second check, our DFT code repeats them for the crystal and most elements, but no free atom. Our own scripts combine and extrapolate runs with several cutoffs, k-meshes, boxes and frozen cores.", "caveats": ["The error is judged from the changes with the k-mesh and from tests against a second program. The cohesive energy's error also has an allowance for the free atoms, which is largest, and partly a guess, for an open d shell. Both errors leave out the RPA's own error.", "The RPA's orbitals, r²SCAN's and not PBEsol's, were chosen here partly because they matched measured energies and volumes slightly better, in tests that may have included this crystal."]}, "notes": ["VASP calculated the energy by the RPA, with exact exchange, on r²SCAN's orbitals, for the structure that r²SCAN relaxed, and moved no atom.", "The error is judged from the changes with the k-mesh and from tests against a second program. The cohesive energy's error also has an allowance for the free atoms, which is largest, and partly a guess, for an open d shell. Both errors leave out the RPA's own error. Between two forms of one formula the elements cancel, which usually leaves an error of 0.01 to 0.025 eV per atom. The calculations went as far as 32 k-points for ScOs₂, with reduced cutoffs on the finest mesh."], "values": {"formation_energy_by_the_RPA_in_eV_per_atom": -0.33, "cohesive_energy_by_the_RPA_in_eV_per_atom": 7.43}, "structure": {"cell": {"a": 5.185, "c": 8.512}, "sites": [["Sc", "4f", "1/3", "2/3", 0.0671], ["Os", "2a", 0, 0, 0], ["Os", "6h", 0.8265, 0.653, 0.25]], "relaxed_in": "r²SCAN", "starting_structure": "a calculated one from the Materials Project"}, "notes_on_the_results": {"notes": ["Formation energy by the RPA: −0.33 ± 0.04 eV per atom, from hcp Sc (space group P6_3/mmc) and hcp Os (space group P6_3/mmc), whose energies were found beforehand. Solid Sc and Os are as r²SCAN+rVV10 relaxed them.", "r²SCAN itself gives a formation energy of −0.421 eV per atom. From the RPA's forms of the elements, without the false moments that it gives metallic Sc, it would give about −0.43.", "Cohesive energy by the RPA: 7.43 ± 0.42 eV per atom, from free atoms, without zero-point motion. For comparison, it gives 3.9 ± 0.3 for hcp Sc and 8.7 ± 0.6 for hcp Os, in eV per atom.", "r²SCAN itself gives a cohesive energy of 7.18 eV per atom. All of these leave out spin–orbit coupling, which lowers a free atom of Os, whose shell is open. That alone would make a measured cohesive energy lower."], "on_the_method": {"uncertainty_of_the_calculation": {"formation energy": "0.04 eV per atom", "cohesive energy": "0.42 eV per atom"}}}, "run_times": {"this_calculation": ["Choice of k-meshes: 1 s on 4 vCPUs (AMD EPYC).", "VASP, r²SCAN ground state (12 atoms, 12×12×12 k-mesh): 9.2 min on 16 vCPUs (Intel Xeon).", "VASP, RPA@r²SCAN total energy with its ground state (12 atoms, 2×2×2 k-mesh, 460 eV cutoff, all bands, 307 eV response cutoff): 1.7 h on 32 vCPUs (AMD EPYC).", "VASP, RPA@r²SCAN total energy at reduced cutoffs with its ground state (12 atoms, 2×2×2 k-mesh, 380 eV cutoff, bands to 215 eV, 147 eV response cutoff): 13 min on 16 vCPUs (AMD EPYC).", "VASP, RPA@r²SCAN total energy at reduced cutoffs with its ground state, 2 runs (12 atoms, 380 eV cutoff, bands to 215 eV, 147 eV response cutoff): 30 min (18 k-points) and 45 min (32 k-points) on 32 vCPUs.", "Together these used 100 vCPU-hours."]}}